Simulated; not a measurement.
{"property": "energy of a planar fault", "host": "ZnSe", "host_structure": "zinc-blende", "fault": "antiphase boundary on (1 1 0)", "condition": "+3% of normal strain", "series": ["The antiphase boundary on (1 1 0) in zinc-blende ZnSe, by normal strain"], "definition": "The energy is the excess over the perfect crystal, for each unit of the fault's area. The two elements change places across the boundary, so that as built like atoms bond, as many of each. As it relaxed, its two sides moved 0.8 Å sideways from the ideal structure's. The strain lies along the normal, with the plane's lattice held, and the crystal free to shear. Every functional's energy is at r²SCAN's constant normal stress, and counts the work done against that, which is most of the strain's effect, so their agreement on it says little.", "method": "r²SCAN in our DFT code, with plane waves and PAW, in a periodic cell of 60 atoms with no vacuum, and two boundaries in its 62 Å. Its structure was searched for in the unstrained neutral crystal. The learned potential PET-MAD relaxed 4 shaken starts, and 4 in cells doubled in the plane. r²SCAN relaxed the ideal structure, the potential's lowest and a shake of the best, with the atoms and the cell's third vector free. No atom was added or removed. The best was then shaken and relaxed again with the normal strain, so a quite different form that this favours would be missed. The plane waves faded out smoothly about a cutoff of 450 eV, with Gaussian smearing of 0.01 eV, and energies are taken to zero width. It was relaxed on 7×5×1 k-points, and its energy is on 12×8×1. Our DFT code's search for lower electronic states ran on each final structure, and included magnetic ones. HSE06, PBEsol and LDA repeated it as single points on r²SCAN's structures, at 300, 300 and 300 eV. The structures were scaled by 0.994 for PBEsol and 0.983 for LDA, which brings the pure host to that functional's own volume. HSE06 took the coarser mesh, and its energies add r²SCAN's change from that to the finer one. TASK gave band edges alone. As one of a random few per cent, r²SCAN's single points were repeated in VASP 6.6.1, at 520 eV and from our DFT code's moments, on the coarser mesh and with our DFT code's change to the finer one added. There is no spin–orbit coupling, and no vibration or temperature. Neighbours are listed out to 2.99 Å, or to 1.22 times the nearest one's distance if that is more.", "known_errors": "Boundaries of this sort haven't been checked against measurements. Cells half as long again moved 14 faults' energies by 1.2 mJ/m² (0.5%) on average, and at most by 9 (2.5%). A search with about three times the starts changed none of 19 boundaries drawn at random. The effect of strain or of carriers hasn't been checked against measurements.", "doubts": ["Some of these results are doubtful; see the notes after them."], "fault_energy_mJ_per_m2": {"r2SCAN": 1887, "HSE06": 1929, "PBEsol": 1707, "LDA": 1774, "r2SCAN in VASP": 1896}, "agreement": "The methods agree on the sign. They span 222, or 12% of their mean size.", "band_edges": {"about": "These are one-electron levels of the repeated cell, with no exciton. Each shift is from the perfect crystal's edge, aligned by the atoms' potentials midway between faults, and a narrowing over the gap means that the bands overlap. r²SCAN looked for the edges at the crystal's valleys and along lines of the plane's zone, and the other functionals took its best k-points, which are in the cell's first two reciprocal vectors. A share is a level's within 4 Å of a fault's middle, where 27% of the atoms lie. A level that the fault binds weakly or repels depends on the faults' spacing. A shift away from the gap comes from the repetition, and a lone fault has none. Against 12 measured falls of an exciton's energy at stacking faults, HSE06's narrowing had a median error of 23% (0.03 eV). It was within 15% for six of seven faults in 4H-SiC and 78% too large for the (4,1) fault, and 31 to 52% too small in GaN, ZnO and GaAs. Other boundaries' levels weren't checked. Cells half as long again moved five narrowings by 0.02 eV (14%) on average, and more than doubled 3C-SiC's, which is polar.", "HSE06": {"perfect_gap_eV": 2.212, "narrowing_eV": 1.114, "last_filled_level": {"shift_eV": 0.753, "share_near_a_fault": 0.96, "k_in_the_plane": [0.125, 0.5]}, "first_empty_level": {"shift_eV": -0.36, "share_near_a_fault": 0.56, "k_in_the_plane": [0.0, 0.0]}}, "r2SCAN": {"perfect_gap_eV": 1.677, "narrowing_eV": 1.002, "last_filled_level": {"shift_eV": 0.605, "share_near_a_fault": 0.96, "k_in_the_plane": [0.125, 0.5]}, "first_empty_level": {"shift_eV": -0.397, "share_near_a_fault": 0.59, "k_in_the_plane": [0.0, 0.0]}}, "TASK": {"perfect_gap_eV": 2.734, "narrowing_eV": 1.555, "last_filled_level": {"shift_eV": 0.718, "share_near_a_fault": 0.96, "k_in_the_plane": [0.125, 0.5]}, "first_empty_level": {"shift_eV": -0.837, "share_near_a_fault": 0.79, "k_in_the_plane": [0.0, 0.0]}}, "agreement_on_the_narrowing": "The methods agree on the sign. They span 0.553, or 45% of their mean size."}, "at_the_fault_r2SCAN": {"energy_for_each_cell_of_the_plane_meV": 2674.9, "area_of_that_cell_ang2": 22.71, "on_the_coarser_mesh_mJ_per_m2": 1887, "expansion_along_the_normal_ang": 0.186, "nearest_inequivalent_atoms": [{"element": "Zn", "height_ang": -5.28, "neighbours_ang": "3 Se at 2.469, 1 Se at 2.479", "bader_charge_e": 0.83}, {"element": "Se", "height_ang": -5.22, "neighbours_ang": "2 Zn at 2.470, 1 Zn at 2.499, 1 Zn at 2.507", "bader_charge_e": -0.84}, {"element": "Se", "height_ang": -3.23, "neighbours_ang": "2 Zn at 2.448, 1 Zn at 2.466, 1 Zn at 2.536", "bader_charge_e": -0.84}, {"element": "Zn", "height_ang": -3.17, "neighbours_ang": "2 Se at 2.448, 1 Se at 2.507, 1 Se at 2.608", "bader_charge_e": 0.83}, {"element": "Se", "height_ang": -1.12, "neighbours_ang": "1 Se at 2.430, 2 Zn at 2.587, 1 Zn at 2.608", "bader_charge_e": -0.45}, {"element": "Zn", "height_ang": -0.91, "neighbours_ang": "1 Zn at 2.337, 1 Se at 2.536, 2 Se at 2.587", "bader_charge_e": 0.46}]}, "perfect_crystal_r2SCAN": {"space_group": "F-43m (216)", "unstrained_cell_to_which_the_indices_refer": {"a_ang": 5.667, "b_ang": 5.667, "c_ang": 5.667, "alpha": 90.0, "beta": 90.0, "gamma": 90.0}, "bulk_modulus_at_fixed_shape_and_sites_GPa": 65, "unstrained_gap_eV": 1.88, "stress_xx_yy_zz_GPa_tension_positive": [0.8, 1.5, 3.2], "atoms": [{"element": "Zn", "neighbours_ang": "2 Se at 2.469, 2 Se at 2.489", "bader_charge_e": 0.84}, {"element": "Se", "neighbours_ang": "2 Zn at 2.469, 2 Zn at 2.489", "bader_charge_e": -0.84}]}, "structure_r2SCAN": {"space_group": "Pmma (51)", "cell_ang": [[4.007, 0.0, 0.0], [0.0, 5.667, 0.0], [0.0, 0.0, 62.279]], "atoms_ang": ["Zn 2.003 3.199 0.842", "Se 0.000 4.642 0.846", "Zn 0.000 0.365 2.914", "Se 2.003 1.807 2.903", "Zn 2.003 3.200 4.961", "Se 0.000 4.643 4.981", "Zn 0.000 0.366 7.054", "Se 2.003 1.807 7.019", "Zn 2.003 3.199 9.070", "Se 0.000 4.643 9.132", "Zn 0.000 0.424 11.179", "Se 2.003 1.830 11.122", "Zn 2.003 2.859 13.440", "Se 0.000 4.483 13.233", "Se 0.000 -0.230 15.468", "Zn 2.003 1.394 15.261", "Se 2.003 2.423 17.579", "Zn 0.000 3.829 17.522", "Se 0.000 -0.390 19.569", "Zn 2.003 1.055 19.631", "Se 2.003 2.446 21.682", "Zn 0.000 3.888 21.647", "Se 0.000 -0.390 23.720", "Zn 2.003 1.053 23.740", "Se 2.003 2.446 25.798", "Zn 0.000 3.888 25.787", "Se 0.000 -0.389 27.855", "Zn 2.003 1.054 27.859", "Se 2.003 2.446 29.920", "Zn 0.000 3.888 29.920", "Se 0.000 -0.389 31.986", "Zn 2.003 1.054 31.982", "Se 2.003 2.446 34.043", "Zn 0.000 3.888 34.053", "Se 0.000 -0.390 36.121", "Zn 2.003 1.053 36.101", "Se 2.003 2.446 38.158", "Zn 0.000 3.888 38.194", "Se 0.000 -0.390 40.271", "Zn 2.003 1.055 40.210", "Se 2.003 2.423 42.262", "Zn 0.000 3.829 42.318", "Se 0.000 -0.230 44.372", "Zn 2.003 1.394 44.580", "Zn 2.003 2.859 46.400", "Se 0.000 4.483 46.608", "Zn 0.000 0.424 48.662", "Se 2.003 1.830 48.718", "Zn 2.003 3.199 50.770", "Se 0.000 4.643 50.709", "Zn 0.000 0.366 52.786", "Se 2.003 1.807 52.822", "Zn 2.003 3.200 54.879", "Se 0.000 4.643 54.859", "Zn 0.000 0.365 56.927", "Se 2.003 1.807 56.937", "Zn 2.003 3.199 58.998", "Se 0.000 4.642 58.994", "Zn 0.000 0.365 61.060", "Se 2.003 1.808 61.060"]}, "notes_on_the_results": {"doubts": ["This boundary is only metastable. "]}, "run_times": ["r²SCAN relaxation of the perfect crystal, in our DFT code (2 atoms): 9 s on 8 vCPUs (AMD EPYC).", "a search of a boundary's structures on the learned potential PET-MAD (60 atoms): 50 s on 16 vCPUs (AMD EPYC).", "r²SCAN relaxation of a fault, with single points of it and of the perfect crystal, in our DFT code (60 atoms): 1,029 s on 16 vCPUs (AMD EPYC).", "r²SCAN relaxation of a fault under its strain or carriers, with single points of it and of the perfect crystal, in our DFT code (60 atoms): 2,641 s on 16 vCPUs (AMD EPYC).", "HSE06 single points on r²SCAN's structures, in our DFT code (60 atoms): 1,849 s on 16 vCPUs (Intel Xeon).", "PBEsol search for the perfect crystal's volume, in our DFT code (2 atoms): 4 s on 8 vCPUs (AMD EPYC).", "PBEsol single points on r²SCAN's structures, in our DFT code (60 atoms): 444 s on 16 vCPUs (Intel Xeon).", "LDA search for the perfect crystal's volume, in our DFT code (2 atoms): 4 s on 8 vCPUs (AMD EPYC).", "LDA single points on r²SCAN's structures, in our DFT code (60 atoms): 266 s on 16 vCPUs (Intel Xeon).", "TASK single points on r²SCAN's structures, in our DFT code (60 atoms): 580 s on 16 vCPUs (Intel Xeon)."]}